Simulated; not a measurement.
{"formula": "Y2AgSb4", "space_group": "P-4m2", "property": "Mössbauer parameters", "of": {"nucleus": "121Sb"}, "method": {"name": "r²SCAN+rVV10", "program": "dft", "known_error": "In our tests its isomer shifts missed 16 measured ones by 0.5 mm/s on average, and its quadrupole couplings missed 83 measured ones of various elements, three of them Sb's, by 10% in the median."}, "notes": ["The parameters are for atoms at rest. Velocities are for the γ ray of 37.13 keV. The coupling is eQVzz, for the ground level's tabulated quadrupole moment Q of −543 mb (Stone, IAEA, INDC(NDS)-0833, 2021). A site's number counts its element's sites in the structure's order.", "The isomer shift is against InSb, from the density at the nucleus by a straight line that is fitted to the measured shifts of 16 sites. In our tests that line put InSb itself at +0.47 mm/s, and not at zero. How well it ranks similar crystals hasn't been tested.", "Spin–orbit coupling is left out, which can move the gradients at and beside Sb. In our tests it moved some heavy elements' by next to nothing, and Bi's in Bi₂Se₃ by over half."], "structure": {"cell": {"a": 4.336, "c": 9.798}, "sites": [["Y", "2g", 0, 0.5, 0.2474], ["Ag", "1a", 0, 0, 0], ["Sb", "1c", 0.5, 0.5, 0.5], ["Sb", "1d", 0, 0, 0.5], ["Sb", "2g", 0, 0.5, 0.8368]], "relaxed_in": "r²SCAN+rVV10", "starting_structure": "a calculated one from the Alexandria database"}, "values": {"sites": {"Sb1": {"isomer_shift_mm_per_s": -1.36, "quadrupole_coupling_mm_per_s": 14.8, "Vzz_1e21_V_per_m2": -33.8, "asymmetry": 0, "Vzz_axis": "along c"}, "Sb2": {"isomer_shift_mm_per_s": -1.42, "quadrupole_coupling_mm_per_s": 14.02, "Vzz_1e21_V_per_m2": -32.0, "asymmetry": 0, "Vzz_axis": "along c"}, "Sb3": {"isomer_shift_mm_per_s": 0.66, "quadrupole_coupling_mm_per_s": -8.94, "Vzz_1e21_V_per_m2": 20.4, "asymmetry": 0.57, "Vzz_axis": "along c"}}, "mean_isomer_shift_mm_per_s": -0.37}, "ground_state": {"method": "r²SCAN+rVV10", "program": "dft", "energy_above_hull_meV_per_atom": 79, "magnetic_order": "none"}, "notes_on_the_results": {"notes": ["By Löwdin's projections, Sb1's valence shell holds 1.68 s and 3.39 p electrons, of which the p orbital along the axis of Vzz holds 1.37 electrons, and the two across it 1.01 each on average; Sb2's valence shell holds 1.68 s and 3.38 p electrons, of which the p orbital along the axis of Vzz holds 1.36 electrons, and the two across it 1.01 each on average; Sb3's valence shell holds 1.61 s and 3.84 p electrons, of which the p orbital along the axis of Vzz holds 1.18 electrons, and the two across it 1.33 each on average. These counts move charge from anions to cations, so they compare only between sites with like neighbours, and to about 0.03 electron. In our tests such counts followed large changes of a gradient, but not always those of about 10%. In a few test crystals an s electron was worth about −19 mm/s of shift, and a p electron +1."]}, "run_times": {"this_property": ["r²SCAN+rVV10 single point with electric field gradients, 2 runs (7 atoms): 11 s (1,024 k-points) and 19 s (2,250 k-points) on 16 vCPUs (AMD EPYC).", "r²SCAN+rVV10 single point (7 atoms, 486 k-points): 32 s on 4 vCPUs (AMD EPYC).", "Together these used 10 vCPU-minutes."]}}